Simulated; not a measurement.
{"property": "capture of carriers at a defect's level", "host": "monoclinic HfO₂", "formula": "HfO2", "space_group": "P2_1/c", "defect": "P on a site of O", "symbol": "P_O", "level": "(+3/+2)", "lies_on": "site 2 of O's 2 kinds (3 Hf at a mean 2.08 Å in the crystal)", "method": "Every value is calculated by DFT, and not measured, in our plane-wave PAW DFT code. Each is under its method's name: the screened hybrid HSE06; DD-r²SCAN, which is r²SCAN with a share of 1/ε∞ = 0.22 of unscreened exact exchange; the middle-range hybrid HISS; or plain r²SCAN, whose gap is too narrow. The cell has 144 sites, on r²SCAN's lattice, with one mean-value k-point and smooth cutoffs centred on 510 eV (HSE06 and HISS) and 540 eV (DD-r²SCAN and r²SCAN). Each charge's start came from a search of many sites, shapes and spins in r²SCAN and HSE06. HSE06 relaxed those starts. To find two states that a downhill path joins, one charge's structure is then given the other charge and relaxed. Each method relaxed both states at those spins, and followed each along the line through the minima, with closed shells kept unpolarised. Lower electronic states were searched for at both minima's structures, and not at the other points. The points take a looser SCF tolerance than the default, which moved a test's energy by under 0.2 meV. Where the carrier leaves its orbital on the defect, the difference of the two curves is extended as a straight line. Levels have Kumagai and Oba's correction (Phys. Rev. B 89, 195205), and count from that method's own band edges. The ions beyond the cell are added, as a second vibration that a point charge displaces, to the relaxation energies, Huang–Rhys factors, light, barriers and cross-sections. Cross-sections follow Alkauskas, Yan and Van de Walle (Phys. Rev. B 90, 075202), on each method's anharmonic curves. All take HSE06's electron–phonon coupling with the bands within 26 meV of the edge, uncorrected for the cell's charge, and a point charge's Sommerfeld factor at HSE06's harmonic mean mass. That analysis is by our own code. There is no spin–orbit coupling, dispersion term, vibrational entropy or narrowing of the gap by vibrations.", "lab_check": {"result": "This kind missed most of the marks that were set before it was compared with measurements. Only its levels passed. The figures are HSE06's, mostly for Si, Ge and GaN, and no gate oxide or silicon nitride was checked.", "levels": "Passed in HSE06 and DD-r²SCAN, and missed in the other two. 55 of 57 were found, and missed by 0.13 eV on average (10% of the gap), and by up to 0.67. DD-r²SCAN's missed by 0.13, HISS's by 0.18 and r²SCAN's by 0.28. Differences within a host missed by 0.14 eV, which is 90% of their mean size, though those over 0.2 eV had the right sign in 93% of pairs. The only three in oxides (Ga₂O₃ and ZnO) were all about 0.4 eV too shallow (34 to 71% of their depth). HSE06's gaps of GaN and AlN are 8% too narrow, and the other hybrids' 5 to 16% too wide. Oxides' gaps may be further off.", "relaxation_energies": "Missed. 20 were too large by 0.17 eV on average (53% of the measured mean), as an offset and not a factor, and the other hybrids' were larger still. In GaN about 0.07 eV of that comes from how the measured ones are defined. Changes within a host were good to 28%, and those over 0.1 eV had the right sign in 96% of pairs. Ten phonon energies were 37% too low, largely as they leave out the ions beyond the cell.", "light": "Missed. All 16 energies were too low, by 0.45 eV on average (17%; DD-r²SCAN's missed by 12% and HISS's by 11%) and by up to 1.3 in ZnO, though changes over 0.2 eV within a host all had the right sign. Ten widths in GaN were within 11% on average, but their order was unreliable.", "cross_sections": "Missed badly. 30 of 44 got a value. The 16 that release under three times their relaxation energy were off by a median factor of 10, and by up to 10⁵. The other 14 were off by a median factor of about 6,000, and by up to 10¹⁰ or more, nearly all too low, as were all 7 at attractive centres.", "barriers": "Missed. The cross-sections' own had a value for only 11, which missed by 0.02 eV on average, or as much as their size. Of the 16 classical barriers on the curves, 8 were under 0.1 eV, and the rest were 0.12 to 2.3 eV. So a high barrier or a small cross-section here doesn't show that the real capture is slow."}, "known_error": "A random sample, of 69 levels of 25 defects, was repeated in HSE06 in a cell about twice as large, at one k-point. In gaps over 2 eV the levels moved by 0.3% of the gap on average, the relaxation energies by 1.5% of their mean and the barriers by 5% of theirs. In narrower gaps those were 1.3%, 7% and 27%, the last mostly in a few cases. Cross-sections typically moved under twofold, but at worst by over 10⁵ (in Ge). By the later, fuller set of those repeats, about one in nine distances between the minima, and one in seven Huang–Rhys factors, moved by 10% or more. Searching 26 crossings in all coordinates changed their barriers by about 20% of their mean, and lowered 5 by over 0.1 eV. In a small cell, VASP's HSE06 repeated 172 sums of the two relaxation energies to 0.3% of their mean in the wider gaps, and to 0.5% in the narrower. In one more it ended in another electronic state, and was 55% higher. A barrier that rests on an extended curve is rough. Searching 47 defects again, with three times the random moves, found a state that was over 0.1 eV lower at 5 of their 154 stable charges (3%), all in oxides.", "definitions": "Q is the mass-weighted distance along the straight line from the higher charge's minimum (x = 0) to the lower's (x = 1). A charge's relaxation energy is its energy at the other's structure above its own minimum. Its phonon energy is from the cell's curvature along Q about that minimum, and its Huang–Rhys factor counts the phonons in its relaxation. A barrier on the curves is the least classical energy at which the two states meet, with the carrier at its band's edge. Tunnelling or a crossing off the line can make a real activation energy far lower, and a repulsive centre's field adds to it. Marcus's is (released − λ)²/4λ, for the mean relaxation energy λ, where the two are within twofold. A capture is inverted if it releases more than the final charge's relaxation energy. Light's energies are vertical ones, between the level and that band's edge. They're given where they lie in the gap and both charges keep the carrier on the defect, and don't show that it glows. A width is at half height, for a Gaussian. It takes one vibration along the line for all those in the cell, and so is narrower than they would give wherever soft and stiff ones both take part. A cross-section is for direct capture by many phonons alone, into one final structure, and is the coefficient over √(3kT/m), with the density-of-states mass. It leaves out capture through excited or hydrogen-like states, other vibrations, Auger capture and light, so a real one can be far larger. The carrier is taken to be in its band, though many oxides trap holes by themselves. A host's atom between the sites, with an empty site beside it, has sometimes just swung aside by about 1 Å, with its bonds whole. A small v is a vacancy.", "notes_with_values_in_HSE06_unless_they_name_another_method": ["In this host HSE06 traps a hole with no defect, about 0.11 eV from its band's edge. So a defect binds one only by as much as its level is deeper than that.", "Some of these results are doubtful; see the notes after them."], "band_gap_eV": {"HSE06": 5.72, "DD-r²SCAN": 6.58, "HISS": 6.58, "r²SCAN": 4.59}, "level_above_valence_band_eV": {"HSE06": 3.08, "DD-r²SCAN": 3.47, "HISS": 3.7, "r²SCAN": 2.17}, "distance_between_the_minima_u½Å": {"HSE06": 5.39, "DD-r²SCAN": 5.43, "HISS": 5.41, "r²SCAN": 5.39}, "longest_move_of_an_atom_Å": {"HSE06": 0.63, "DD-r²SCAN": 0.63, "HISS": 0.63, "r²SCAN": 0.63}, "part_of_each_relaxation_energy_from_ions_beyond_the_cell_eV": 0.28, "states": [{"charge": 3, "net_spin_μB": 0, "structure_in_HSE06": "One P lies between the sites, with 2 O at 1.67 to 1.70 Å and 2 Hf at 2.50 to 2.53 Å. A 3-fold site of O is empty, 1.92 Å from the P.", "relaxation_energy_eV": {"HSE06": 2.12, "DD-r²SCAN": 2.22, "HISS": 2.41, "r²SCAN": 1.84}, "phonon_energy_meV": {"HSE06": 57, "DD-r²SCAN": 58, "HISS": 60, "r²SCAN": 54}, "Huang_Rhys_factor": {"HSE06": 36.0, "DD-r²SCAN": 37.0, "HISS": 39.0, "r²SCAN": 32.0}}, {"charge": 2, "net_spin_μB": 1, "structure_in_HSE06": "One P lies between the sites, with 1 O at 1.68 Å and 3 Hf at 2.50 to 2.82 Å. A 3-fold site of O is empty, 1.55 Å from the P.", "relaxation_energy_eV": {"HSE06": 1.45, "DD-r²SCAN": 1.55, "HISS": 1.55, "r²SCAN": 1.49}, "phonon_energy_meV": {"HSE06": 26, "DD-r²SCAN": 27, "HISS": 27, "r²SCAN": 26}, "Huang_Rhys_factor": {"HSE06": 48.0, "DD-r²SCAN": 51.0, "HISS": 50.0, "r²SCAN": 50.0}}], "electron_capture": {"reaction": "P_O(+3) + e⁻ → P_O(+2)", "centre": "attractive", "energy_released_eV": {"HSE06": 2.64, "DD-r²SCAN": 3.11, "HISS": 2.87, "r²SCAN": 2.42}, "Marcus's_barrier_eV": {"HSE06": 0.1, "DD-r²SCAN": 0.2, "HISS": 0.1, "r²SCAN": 0.09}, "emitted_light_eV": {"HSE06": 1.19, "DD-r²SCAN": 1.56, "HISS": 1.32, "r²SCAN": 0.93}, "its_width_at_0_K_eV": {"HSE06": 0.41, "DD-r²SCAN": 0.41, "HISS": 0.41, "r²SCAN": 0.41}, "absorbed_light_that_frees_the_carrier_eV": {"HSE06": 4.76, "DD-r²SCAN": 5.33, "HISS": 5.28, "r²SCAN": 4.26}, "doubts_on_the_cross_section": "With the coupling at P_O(+3) instead, HSE06 gives 2.5e-21 cm². An attractive centre often captures much faster through its hydrogen-like states.", "direct_multiphonon_cross_section_at_300_K_cm²": {"HSE06": 1.1e-17, "DD-r²SCAN": 8.4e-21, "HISS": 1.1e-18, "r²SCAN": 8e-16}, "its_range_among_the_hybrids_in_decades": 3.1, "in_HSE06": {"coupling_eV_per_u½Å": 0.041, "coupling_taken_at": "P_O(+2)", "Sommerfeld_factor_at_300_K": 31.0, "coefficient_at_300_K_cm³_per_s": 9.9e-11, "cross_section_cm²": {"150 K": 1.2e-17, "450 K": 1.9e-17}, "its_activation_energy_near_300_K_eV": 0.02}}, "hole_capture": {"reaction": "P_O(+2) + h⁺ → P_O(+3)", "centre": "repulsive", "energy_released_eV": {"HSE06": 3.08, "DD-r²SCAN": 3.47, "HISS": 3.7, "r²SCAN": 2.17}, "barrier_on_the_curves_eV": {"DD-r²SCAN": "not found, as the level stops moving", "HISS": "not found, as the level stops moving", "r²SCAN": 0.06}, "Marcus's_barrier_eV": {"HSE06": 0.24, "DD-r²SCAN": 0.33, "HISS": 0.37, "r²SCAN": 0.04}, "emitted_light_eV": {"HSE06": 0.96, "DD-r²SCAN": 1.25, "HISS": 1.3, "r²SCAN": 0.33}, "its_width_at_0_K_eV": {"HSE06": 0.41, "DD-r²SCAN": 0.41, "HISS": 0.42}, "absorbed_light_that_frees_the_carrier_eV": {"HSE06": 4.53, "DD-r²SCAN": 5.02, "HISS": 5.26, "r²SCAN": 3.65}, "doubts_on_the_cross_section": "A point charge overstates the repulsion of so heavy or weakly screened a carrier.", "direct_multiphonon_cross_section_at_300_K_cm²": {"HSE06": 5.9e-24, "r²SCAN": 1.4e-20}, "in_HSE06": {"coupling_eV_per_u½Å": 0.0082, "coupling_taken_at": "P_O(+3)", "Sommerfeld_factor_at_300_K": 6.9e-06, "coefficient_at_300_K_cm³_per_s": 3.9e-17, "cross_section_cm²": {"150 K": "under 1e-24", "450 K": 8.1e-23}, "its_activation_energy_near_300_K_eV": 0.16}}, "agreement_between_methods": {"the_level_lies": {"in the gap's upper half": "HSE06, DD-r²SCAN and HISS", "in the gap's lower half": "r²SCAN"}, "the_lower_barrier_on_the_curves_is": {"the hole's": "HSE06 and r²SCAN"}, "the_electron's_capture_is": {"inverted": "HSE06, DD-r²SCAN, HISS and r²SCAN"}, "the_hole's_capture_is": {"inverted": "HSE06, DD-r²SCAN, HISS and r²SCAN"}, "range_of_λ_among_the_hybrids_as_percent_of_its_mean": 10}, "atoms_in_HSE06": {"orbital_that_takes_the_carrier": "By Löwdin's projections at x = 0.5 and one k-point, which can make like atoms differ, it has 42% on P1 (mostly p), 12% on Hf1 (mostly d), 12% on O1 (mostly p) and 5% on Hf3 (mostly d), and 2% on the half of the atoms that is furthest from the defect.", "bonds_and_near_distances_that_change_most_Å_from_+3_to_+2": ["O1–P1 1.675 → 2.663", "Hf1–P1 3.294 → 2.824", "Hf5–O1 2.357 → 2.143", "Hf4–O1 2.268 → 2.112", "Hf6–O1 2.165 → 2.031", "O8–Hf4 2.099 → 2.231"], "columns": "atom | place at x = 0, in Å from the defect's middle | move to x = 1, in Å | moments at x = 0 and 1, in μB | Bader charges likewise", "nearest_atoms": ["P1 | -0.30 -0.87 0.26 | -0.11 0.41 -0.18 | 0.00 0.48 | 0.97 0.23", "O1 | -0.40 -2.26 1.20 | -0.34 -0.46 0.26 | 0.00 0.03 | -1.48 -1.35", "O2 | -0.18 -1.76 -1.19 | -0.02 0.15 0.06 | 0.00 0.07 | -1.47 -1.48", "Hf1 | -1.64 2.03 -0.53 | 0.05 0.00 -0.01 | 0.00 0.10 | 2.73 2.68", "Hf2 | 1.12 1.58 1.74 | 0.00 0.02 -0.01 | 0.00 0.01 | 2.75 2.74", "O3 | -0.16 0.06 2.34 | 0.01 0.04 0.02 | 0.00 0.05 | -1.34 -1.33", "Hf3 | 1.80 -0.72 -1.07 | 0.00 0.03 0.01 | 0.00 0.07 | 2.61 2.62", "O4 | -0.64 2.50 1.23 | 0.00 0.05 0.03 | 0.00 0.01 | -1.37 -1.37", "O5 | 2.53 0.46 0.59 | 0.01 0.00 0.01 | 0.00 0.01 | -1.42 -1.42", "O6 | 0.69 0.16 -2.59 | 0.05 -0.05 -0.11 | 0.00 0.00 | -1.37 -1.37", "Hf4 | -2.00 -0.95 2.13 | 0.11 -0.11 -0.04 | 0.00 0.01 | 2.69 2.70", "O7 | -0.23 3.30 -1.27 | 0.01 0.03 0.00 | 0.00 0.00 | -1.36 -1.36", "Hf5 | -1.51 -3.38 -0.56 | 0.02 0.06 0.09 | 0.00 0.01 | 2.77 2.78", "Hf6 | 1.15 -3.70 1.63 | -0.12 0.03 0.01 | 0.00 0.01 | 2.77 2.77", "O8 | -2.98 0.47 3.33 | 0.02 -0.01 -0.02 | 0.00 0.00 | -1.40 -1.40", "O9 | -0.19 -5.03 2.37 | 0.07 -0.18 -0.05 | 0.00 0.00 | -1.36 -1.35"]}, "curves_in_HSE06": {"columns": "x | Q in u½Å | the cell's energy in eV above its own minimum, of P_O(+3) | of P_O(+2). Brackets mark a point that the curve leaves out, as one charge's electrons are changing their state there or before it, and a dash one that wasn't obtained.", "points": ["-0.36 | -1.93 | 2.672 | 4.383", "-0.29 | -1.54 | 1.455 | 3.088", "-0.21 | -1.11 | 0.626 | 2.156", "-0.15 | -0.83 | 0.312 | 1.766", "0.00 | 0.00 | 0.000 | 1.163", "0.17 | 0.90 | 0.194 | 0.898", "0.33 | 1.80 | 0.575 | 0.683", "0.50 | 2.69 | 0.969 | 0.445", "0.67 | 3.59 | 1.306 | 0.223", "0.83 | 4.49 | 1.583 | 0.061", "1.00 | 5.39 | 1.836 | 0.000", "1.26 | 6.78 | 2.311 | 0.170", "1.48 | 7.96 | 2.926 | 0.618", "1.71 | 9.19 | 3.855 | 1.418", "1.94 | 10.43 | 5.166 | 2.625"]}, "host_crystal": {"primitive_cell_Å": ["5.1136 0.0000 -0.0068", "0.0000 5.1816 0.0000", "-0.8647 0.0000 5.2237"], "supercell_matrix": [[-1, 2, -1], [1, 2, 1], [2, -1, -1]], "nearest_image_Å": 12.4, "means_over_directions_in_r²SCAN": {"optical_permittivity": 4.55, "static_permittivity": 17.6, "mean_longitudinal_optical_phonon_meV": 83}, "masses_of_one_band_and_valley_in_HSE06": {"electron": {"density_of_states": 1.6, "harmonic_mean": 1.3}, "hole": {"density_of_states": 3.1, "harmonic_mean": 2.7}}}, "notes_on_the_results": {"notes_with_values_in_HSE06_unless_they_name_another_method": ["This P_O(+3) lies 0.65 eV above the lowest that was found at that charge, which lies on site 1 of O's 2 kinds (4 Hf at a mean 2.20 Å in the crystal). The level between the two charges' lowest states, which needs a change of site, is at 3.74 eV from the valence band's edge.", "In P_O(+3), P has left its site.", "In P_O(+2), P has left its site.", "P_O(+2) is never the lowest charge (a negative U), by at least 0.56 eV: +3 and +1 are equal at 3.17 eV from the valence band's edge, though their lowest states and its own aren't all on one kind of site.", "In HSE06, DD-r²SCAN, HISS and r²SCAN the carrier moves to other atoms on the way to the conduction band, and the curves follow it. Its first orbital might give a lower barrier.", "In HSE06, DD-r²SCAN, HISS and r²SCAN an atom moves by over 0.6 Å, so one straight vibration describes the change only roughly.", "In DD-r²SCAN and HISS the level stops moving along the line before it reaches the valence band. An excited state, which an extended curve may follow, or other motions could still take it there, so this doesn't show that holes are captured slowly."]}, "run_times": ["HSE06 relaxation and search for lower electronic states in our DFT code, 4 runs (144 atoms): 33 to 37 s each on one H200.", "HSE06 in our DFT code: both charges' relaxations, the points of both curves, and the searches for lower electronic states (144 atoms): 282 s on one H200.", "HSE06 relaxation of the perfect supercell, and band edges in the primitive cell, in our DFT code (144 atoms): 19 s on one H200.", "HSE06 electron–phonon couplings with the band edges in our DFT code (144 atoms): 149 s on one H200.", "DD-r²SCAN in our DFT code: both charges' relaxations, the points of both curves, and the searches for lower electronic states (144 atoms): 326 s on one H200.", "DD-r²SCAN relaxation of the perfect supercell, and band edges in the primitive cell, in our DFT code (144 atoms): 17 s on one H200.", "HISS in our DFT code: both charges' relaxations, the points of both curves, and the searches for lower electronic states (144 atoms): 320 s on one H200.", "HISS relaxation of the perfect supercell, and band edges in the primitive cell, in our DFT code (144 atoms): 49 s on one H200.", "r²SCAN in our DFT code: both charges' relaxations, the points of both curves, and the searches for lower electronic states (144 atoms): 1,889 s on 32 vCPUs (Intel Xeon).", "r²SCAN relaxation of the perfect supercell, and band edges in the primitive cell, in our DFT code (144 atoms): 20 s on 32 vCPUs (AMD EPYC)."]}